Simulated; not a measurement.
{"formula": "BaPdV2O8", "space_group": "P-3", "property": "electric field gradients and quadrupole couplings", "method": {"name": "r²SCAN", "program": "dft", "known_error": "In our tests on 74 crystals, 83 quadrupole couplings of various elements lay typically 10% from the measured ones, and within 25% four times in five, though small ones can be far off."}, "notes": ["The gradients are for atoms at rest. Vzz is the tensor's principal value of largest size. A coupling is the size of eQVzz/h, for the isotope's tabulated quadrupole moment Q (Stone, IAEA, INDC(NDS)-0833, 2021). A site's number counts its element's sites in the structure's order.", "The remaining notes are on the crystal's structure and ground state.", "In our tests on thirteen oxides of pentavalent V, the gap in r²SCAN was from 13% narrower than the measured one to 30% wider, and more often wider."], "values": {"sites": {"Ba": {"Vzz_1e21_V_per_m2": -4.01, "asymmetry": 0.0, "isotope": "137Ba", "quadrupole_coupling_size_MHz": 22.9, "highest_NQR_line_MHz": 11.4}, "Pd": {"Vzz_1e21_V_per_m2": null}, "V": {"Vzz_1e21_V_per_m2": 1.44, "asymmetry": 0.0, "Vzz_axis": "along c (towards a neighbouring O)", "isotope": "51V", "quadrupole_coupling_size_MHz": 1.82, "highest_NQR_line_MHz": 0.389}, "O1": {"Vzz_1e21_V_per_m2": 1.19, "asymmetry": 0.0, "isotope": "17O", "quadrupole_coupling_size_MHz": 0.738, "highest_NQR_line_MHz": 0.221}, "O2": {"Vzz_1e21_V_per_m2": 9.83, "asymmetry": 0.26, "isotope": "17O", "quadrupole_coupling_size_MHz": 6.08, "highest_NQR_line_MHz": 1.8}}}, "structure": {"cell": {"a": 5.148, "c": 7.414}, "sites": [["Ba", "1a", 0, 0, 0], ["Pd", "1b", 0, 0, 0.5], ["V", "2d", "1/3", "2/3", 0.2785], ["O", "2d", "1/3", "2/3", 0.0553], ["O", "6g", 0.0368, 0.3176, 0.3366]], "relaxed_in": "r²SCAN", "starting_structure": "a calculated one from the Alexandria database"}, "ground_state": {"method": "r²SCAN", "program": "dft", "energy_above_hull_meV_per_atom": 23, "magnetic_order": "none"}, "notes_on_the_results": {"notes": ["In 10²¹ V/m², Vzz comes out as +0.39 (asymmetry 0.00) at Pd. That isn't given as a value, since it's what is left of large parts that cancel, on which our codes have disagreed.", "By Löwdin's projections, V's d orbitals hold 3.28 electrons, and dxy + dx²−y² − (dxz + dyz)/2 − dz² is −0.09, with z along the axis of Vzz. These counts move charge from anions to cations, so they compare only between sites with like neighbours, and to about 0.03 electron. A positive imbalance makes Vzz more positive, but uneven p orbitals, which aren't counted, often outweigh it."]}, "run_times": {"this_property": ["r²SCAN single point with electric field gradients (12 atoms, 245 k-points): 11 s on 4 vCPUs (AMD EPYC).", "r²SCAN single point (12 atoms, 245 k-points): 11 s on 4 vCPUs (AMD EPYC).", "Together these used 88 vCPU-seconds."]}}